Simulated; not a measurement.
{"material": "amorphous SiO₂/largely crystalline HfO₂ with an oxide layer of 50% Nb and 50% Tm, at 10.9×10¹⁴ cations/cm²", "family": "thinner and thicker dipole layers between amorphous silica and largely crystalline hafnia", "design": {"dopant": "Nb", "codopant": "Tm", "share": 50, "cations": 12}, "added_cations_1e14_per_cm2": {"Nb": 5.44, "Tm": 5.44}, "method": "Learned potentials made this structure. NEP89 quenched the two films, and PET-MAD relaxed them, and then, with every mass set to 25 u, melted the middle of the stack at 5000 K, held it at 3200 K for 4.5 ps, cooled it to 1400 K in 9 ps and then to 100 K, and relaxed it. r²SCAN in our DFT code at 500 eV (PAW, Γ point, dipole correction) then relaxed it for up to 12 steps, towards 0.12 eV/Å. Atoms tagged 0 stayed where the potentials put them, and those tagged 2 moved as one body. The undoped stacks' and crystalline oxides' values were calculated beforehand in our DFT code, with the same PAW files. A threshold shift is the vacuum step of a blank, which is the same stack with a layer of HfO₂, less this stack's. The learned potential is poor for open 4f shells, so it melted Lu in place of Tm, and only the DFT relaxation tells the two apart. There Tm is trivalent, with its 4f electrons held in the core, so their levels are left out of the gap. The blank's layer has as many cations as this one. What HSE06 adds to the blank is taken from a blank with eight. No cell was tested for whether bonds still join the silica to the hafnia.", "check_against_measurements": "At this dose the method failed its check. With La, Al and Y, mean shifts from the blank were 0.37 V off, where predicting no shift gives 0.29, though the three came out in the measured order. From the stack with no layer, which wasn't the check's zero, they were 0.20 V off. The measured values were interpolated or scaled from other doses, and the other elements and quantities are unchecked at this one. No measured shift was compared for Nb. No measured shift was compared for Tm.", "limits": "There is no silicon channel, gate metal or fixed charge, and the layer was put at the interface by hand. The potentials have no explicit long-range electrostatics. PET-MAD's energies favour large dipoles more than r²SCAN's do, so it probably exaggerates differences between layers. The slab's free faces can set its gap. The melt's height is fixed by an assumed volume for each oxide, which the added thickness mostly repeats.", "note": "This is one small glass. Its step scatters from glass to glass by 0.6 to 1.2 V, depending on the layer, so only the mean of many is a prediction. A state's shares are as our DFT code divides it among the atoms, and another division would give other shares.", "caution": "Some of these results are doubtful; see the notes after them.", "zero_of_the_shifts": "The blank only adds HfO₂ to HfO₂, which should shift nothing, yet its vacuum step lies 0.41 ± 0.05 V from that of the stack with no layer, for an unknown cause. So the zero of these shifts is unsure by about that much, and those from the blank were mostly more negative than the measured ones. This layer's mean shift is negative from the blank and positive from the stack with no layer, so the calculation doesn't show which way it moves a threshold.", "threshold_shift_of_all_cells_V": {"mean": -0.107, "standard_error": 0.078, "cells": 128, "mean_from_the_stack_with_no_layer": 0.303}, "r2SCAN": {"vacuum_step_hafnia_less_silica_eV": -2.903, "slab_gap_eV": 3.041, "highest_filled_state_shares": {"O": 0.96, "Si": 0.03, "Hf": 0.0, "Tm": 0.01, "Nb": 0.0}, "lowest_empty_state_shares": {"O": 0.42, "Si": 0.0, "Hf": 0.53, "Tm": 0.0, "Nb": 0.05}, "threshold_shift_V": 1.247, "largest_force_left_eV_per_angstrom": 0.112, "dopants": {"Nb": {"effective_coordination_number": 4.13, "oxygen_bond_angstrom": 1.888, "share_of_its_oxygens_on_Si": 0.08, "share_of_its_oxygens_on_Hf": 0.42}, "Tm": {"effective_coordination_number": 5.05, "oxygen_bond_angstrom": 2.198, "share_of_its_oxygens_on_Si": 0.39, "share_of_its_oxygens_on_Hf": 0.39}}, "Si_O_Si_bridges": 42, "oxygens_on_one_Si": 13, "O_O_bonds": 0}, "structure_from_the_learned_potentials": {"cell_angstrom": [10.5, 10.5, 31.0], "elements": "O O O O O O O O Si O Si O O O Si O Si O O Si O Si O O Si Si Si O O O Si O O O Si O Si O O O Si O O O O O O O O Si Si Si Si O Si O O O O Si O O Si O Si O Si O O O Si Si Hf O O Hf Hf O O O O Hf O O O O O Hf O Hf O O O O Hf O O Hf O Hf O Hf O O O O O O Hf O O O O Hf Hf Hf O Hf O O Hf O O O Hf O Hf O O O Hf Hf O O Hf O Hf O O O Hf O Hf O Tm Nb O O O Tm O O Nb Nb O O O Tm O Tm Nb O O Nb O O Nb O O O O O Tm O Tm O O O O O", "tags": "001010101101101100101000000111100101010101101000101000101111001110101011212122221212212111121121211212122211222212112122112122122122112111121211111111111111111111111111111111111111", "positions_angstrom": [[5.346, 7.885, 5.525], [6.791, 5.822, 5.926], [8.097, 2.016, 10.48], [0.037, 2.566, 6.741], [8.146, 5.954, 20.414], [3.437, 4.273, 8.16], [7.311, 6.592, 12.115], [1.665, 0.792, 5.773], [3.735, 8.968, 11.342], [8.52, 9.939, 9.974], [1.586, 2.216, 6.535], [7.306, 5.199, 9.917], [6.499, 4.139, 14.891], [2.336, 8.826, 7.272], [8.45, 0.901, 9.268], [1.693, 3.585, 9.809], [7.77, 0.373, 6.374], [4.191, 5.452, 5.902], [0.195, 6.121, 11.382], [1.474, 7.513, 7.748], [5.181, 8.985, 12.152], [8.383, 5.905, 6.195], [7.542, 0.557, 7.969], [5.347, 9.317, 7.722], [9.937, 8.491, 5.985], [5.214, 8.133, 8.836], [2.143, 9.734, 5.91], [10.299, 8.669, 11.46], [3.287, 0.047, 11.224], [3.961, 8.433, 9.805], [9.72, 1.977, 10.896], [5.153, 6.782, 7.921], [8.458, 3.424, 8.06], [5.76, 0.9, 11.4], [2.932, 2.97, 8.975], [9.889, 0.704, 11.901], [5.375, 6.476, 6.324], [1.957, 4.768, 11.945], [8.534, 5.994, 7.82], [2.715, 8.066, 12.134], [9.028, 3.075, 6.563], [6.074, 0.346, 13.907], [9.978, 4.68, 9.627], [8.937, 9.77, 6.075], [3.843, 1.885, 19.798], [9.098, 7.178, 5.448], [3.725, 9.862, 5.469], [1.899, 6.135, 6.968], [10.055, 1.416, 9.348], [8.52, 4.809, 8.931], [1.015, 5.177, 18.947], [2.922, 4.879, 6.729], [5.168, 9.394, 6.093], [10.449, 7.977, 7.44], [9.146, 9.829, 11.467], [0.84, 8.941, 5.206], [6.427, 7.816, 9.852], [10.462, 3.212, 11.642], [8.868, 7.262, 9.958], [0.706, 4.495, 10.784], [6.382, 10.398, 5.66], [2.355, 1.893, 7.922], [10.392, 7.39, 10.41], [4.006, 2.299, 9.979], [6.221, 10.192, 12.394], [8.192, 1.866, 5.866], [4.196, 1.392, 11.311], [2.261, 3.598, 5.937], [1.191, 7.371, 9.381], [8.988, 4.465, 5.711], [5.646, 1.775, 17.316], [7.427, 6.729, 10.533], [3.945, 2.368, 25.369], [9.148, 0.162, 14.983], [2.656, 4.121, 25.739], [4.384, 9.175, 21.958], [1.28, 4.12, 24.269], [0.157, 9.37, 23.972], [7.937, 5.863, 23.778], [7.932, 9.365, 23.778], [7.486, 0.412, 21.947], [3.942, 9.368, 25.369], [10.445, 1.403, 21.448], [5.41, 5.869, 23.971], [5.096, 7.618, 25.79], [2.584, 5.27, 19.488], [2.683, 9.368, 23.786], [6.1, 9.107, 18.465], [7.262, 9.711, 17.014], [9.726, 5.773, 21.787], [0.227, 6.292, 19.912], [7.901, 7.616, 25.73], [10.401, 7.31, 14.375], [0.763, 5.601, 17.421], [1.279, 7.621, 24.27], [2.571, 9.62, 20.951], [2.651, 0.618, 25.74], [8.628, 2.06, 21.801], [5.15, 6.676, 14.783], [3.947, 5.868, 25.367], [4.549, 0.566, 22.436], [6.531, 4.119, 24.264], [1.826, 0.927, 18.624], [10.342, 7.62, 25.794], [5.098, 4.118, 25.791], [2.653, 7.621, 25.742], [7.724, 8.726, 19.583], [6.48, 2.901, 21.329], [9.19, 9.368, 25.361], [2.687, 5.872, 23.785], [0.16, 2.37, 23.973], [5.406, 9.37, 23.974], [4.164, 8.377, 18.325], [9.192, 2.369, 25.362], [10.483, 1.574, 19.445], [7.74, 3.66, 16.424], [5.093, 0.619, 25.793], [3.322, 10.168, 19.132], [7.9, 0.621, 25.726], [10.34, 0.619, 25.79], [4.604, 2.348, 21.55], [5.052, 0.382, 17.917], [7.903, 4.121, 25.739], [4.338, 2.462, 16.616], [6.523, 0.62, 24.261], [7.934, 2.377, 23.778], [7.877, 8.999, 21.535], [0.163, 5.871, 23.978], [10.345, 4.117, 25.792], [8.749, 4.071, 21.82], [1.277, 0.62, 24.268], [9.192, 5.867, 25.364], [10.258, 9.912, 19.781], [3.952, 5.399, 17.37], [6.526, 7.62, 24.26], [1.55, 7.368, 22.166], [2.733, 5.612, 21.657], [7.446, 8.321, 14.739], [9.761, 8.011, 17.276], [2.685, 2.366, 23.787], [0.879, 8.459, 20.579], [5.408, 2.37, 23.973], [7.382, 4.107, 19.876], [0.998, 4.626, 22.033], [7.14, 6.33, 14.135], [0.241, 9.534, 17.654], [8.655, 2.404, 19.783], [0.673, 4.737, 14.429], [6.259, 8.028, 22.152], [8.39, 6.84, 18.485], [6.496, 2.873, 18.151], [1.103, 10.136, 16.157], [4.522, 6.408, 18.97], [7.48, 10.064, 15.193], [0.877, 1.57, 13.994], [9.811, 0.74, 17.666], [3.868, 2.202, 12.696], [1.955, 3.234, 13.342], [3.578, 4.115, 14.554], [5.159, 2.514, 14.517], [0.233, 1.455, 15.664], [0.773, 3.557, 19.123], [6.245, 7.058, 18.19], [3.813, 5.72, 15.492], [3.952, 7.087, 20.753], [9.572, 7.921, 21.708], [10.493, 5.973, 15.569], [1.498, 2.533, 16.476], [6.658, 1.633, 16.016], [8.628, 5.557, 15.662], [5.522, 5.048, 19.669], [5.152, 9.751, 20.238], [1.518, 6.682, 13.009], [2.306, 6.662, 15.141], [2.778, 2.887, 18.113], [3.919, 4.131, 22.012], [7.782, 9.704, 12.376], [9.323, 2.778, 15.833], [8.192, 4.752, 18.095], [1.688, 8.677, 18.696]]}, "structure_after_r2SCAN": {"cell_angstrom": [10.5, 10.5, 31.0], "elements": "O O O O O O O O Si O Si O O O Si O Si O O Si O Si O O Si Si Si O O O Si O O O Si O Si O O O Si O O O O O O O O Si Si Si Si O Si O O O O Si O O Si O Si O Si O O O Si Si Hf O O Hf Hf O O O O Hf O O O O O Hf O Hf O O O O Hf O O Hf O Hf O Hf O O O O O O Hf O O O O Hf Hf Hf O Hf O O Hf O O O Hf O Hf O O O Hf Hf O O Hf O Hf O O O Hf O Hf O Tm Nb O O O Tm O O Nb Nb O O O Tm O Tm Nb O O Nb O O Nb O O O O O Tm O Tm O O O O O", "tags": "001010101101101100101000000111100101010101101000101000101111001110101011212122221212212111121121211212122211222212112122112122122122112111121211111111111111111111111111111111111111", "positions_angstrom": [[5.346, 7.885, 5.525], [6.791, 5.822, 5.926], [8.094, 1.966, 10.482], [0.037, 2.566, 6.741], [8.344, 5.39, 20.492], [3.437, 4.273, 8.16], [7.277, 6.456, 12.117], [1.665, 0.792, 5.773], [3.719, 8.901, 11.322], [8.569, 9.892, 9.931], [1.586, 2.216, 6.535], [7.262, 5.173, 9.874], [6.62, 3.758, 14.92], [2.336, 8.826, 7.272], [8.464, 0.869, 9.26], [1.707, 3.592, 9.824], [7.77, 0.373, 6.374], [4.191, 5.452, 5.902], [0.267, 6.067, 11.389], [1.474, 7.513, 7.748], [5.159, 8.875, 12.132], [8.383, 5.905, 6.195], [7.542, 0.557, 7.969], [5.347, 9.317, 7.722], [9.937, 8.491, 5.985], [5.214, 8.133, 8.836], [2.143, 9.734, 5.91], [10.338, 8.616, 11.454], [3.293, -0.019, 11.176], [3.94, 8.373, 9.789], [9.715, 1.926, 10.899], [5.153, 6.782, 7.921], [8.458, 3.424, 8.06], [5.795, 0.757, 11.345], [2.932, 2.97, 8.975], [9.866, 0.644, 11.899], [5.375, 6.476, 6.324], [1.957, 4.659, 12.037], [8.534, 5.994, 7.82], [2.688, 8.018, 12.127], [9.028, 3.075, 6.563], [6.151, 0.14, 13.882], [9.94, 4.626, 9.693], [8.937, 9.77, 6.075], [3.957, 1.317, 19.931], [9.098, 7.178, 5.448], [3.725, 9.862, 5.469], [1.899, 6.135, 6.968], [10.064, 1.394, 9.352], [8.52, 4.809, 8.931], [1.168, 4.614, 18.975], [2.922, 4.879, 6.729], [5.168, 9.394, 6.093], [10.449, 7.977, 7.44], [9.169, 9.753, 11.431], [0.84, 8.941, 5.206], [6.434, 7.808, 9.86], [10.487, 3.131, 11.669], [8.871, 7.185, 10.031], [0.71, 4.446, 10.823], [6.382, 10.398, 5.66], [2.355, 1.893, 7.922], [10.413, 7.332, 10.42], [4.008, 2.262, 9.973], [6.242, 10.042, 12.343], [8.192, 1.866, 5.866], [4.242, 1.299, 11.26], [2.261, 3.598, 5.937], [1.185, 7.33, 9.371], [8.988, 4.465, 5.711], [5.776, 1.344, 17.352], [7.395, 6.678, 10.54], [4.215, 1.749, 25.407], [9.262, -0.25, 14.964], [2.926, 3.502, 25.777], [4.597, 8.596, 21.992], [1.55, 3.501, 24.307], [0.428, 8.752, 24.01], [8.207, 5.244, 23.816], [8.202, 8.746, 23.816], [7.558, -0.177, 22.09], [4.212, 8.749, 25.408], [10.492, 0.778, 21.463], [5.681, 5.25, 24.009], [5.366, 6.999, 25.828], [2.749, 4.633, 19.512], [2.954, 8.75, 23.824], [6.333, 8.668, 18.486], [7.395, 9.271, 16.973], [9.933, 5.185, 21.846], [0.412, 5.741, 19.949], [8.172, 6.998, 25.768], [10.408, 6.945, 14.422], [0.925, 5.056, 17.459], [1.549, 7.002, 24.309], [2.766, 9.05, 21.016], [2.921, -0.0, 25.778], [8.695, 1.483, 21.785], [5.237, 6.259, 14.751], [4.218, 5.249, 25.405], [4.691, -0.033, 22.536], [6.801, 3.501, 24.302], [1.969, 0.369, 18.692], [10.612, 7.002, 25.832], [5.368, 3.5, 25.829], [2.924, 7.002, 25.78], [7.93, 8.246, 19.626], [6.636, 2.361, 21.378], [9.46, 8.749, 25.4], [2.957, 5.253, 23.823], [0.43, 1.752, 24.011], [5.676, 8.752, 24.012], [4.402, 7.92, 18.352], [9.462, 1.75, 25.4], [10.597, 1.014, 19.467], [7.878, 3.264, 16.446], [5.364, 0.001, 25.831], [3.512, 9.664, 19.211], [8.17, 0.002, 25.765], [10.61, 0.0, 25.829], [4.768, 1.753, 21.666], [5.237, -0.046, 18.007], [8.173, 3.503, 25.778], [4.451, 2.028, 16.687], [6.793, 0.001, 24.299], [8.204, 1.758, 23.816], [8.093, 8.433, 21.582], [0.433, 5.252, 24.016], [10.615, 3.499, 25.831], [8.983, 3.472, 21.895], [1.547, 0.001, 24.307], [9.462, 5.248, 25.402], [10.452, 9.307, 19.806], [4.118, 5.074, 17.383], [6.796, 7.001, 24.299], [1.752, 6.752, 22.207], [2.936, 5.013, 21.653], [7.437, 8.03, 14.637], [10.026, 7.455, 17.29], [2.956, 1.747, 23.825], [1.098, 7.883, 20.603], [5.678, 1.752, 24.011], [7.522, 3.589, 19.891], [1.231, 4.024, 22.073], [7.261, 5.99, 14.123], [0.478, 9.016, 17.669], [8.752, 1.829, 19.779], [0.728, 4.349, 14.563], [6.507, 7.424, 22.183], [8.634, 6.33, 18.576], [6.612, 2.453, 18.187], [1.243, 9.647, 16.14], [4.746, 5.961, 18.98], [7.557, 9.75, 15.156], [1.018, 1.258, 14.039], [9.964, 0.168, 17.709], [3.942, 2.054, 12.679], [1.985, 3.006, 13.314], [3.61, 3.754, 14.649], [5.228, 2.188, 14.539], [0.35, 0.996, 15.679], [0.862, 3.007, 19.177], [6.476, 6.6, 18.252], [3.873, 5.382, 15.515], [4.098, 6.568, 20.768], [9.772, 7.339, 21.763], [10.589, 5.631, 15.652], [1.591, 1.983, 16.615], [6.771, 1.223, 16.047], [8.717, 5.186, 15.774], [5.701, 4.575, 19.704], [5.353, 9.229, 20.301], [1.581, 6.584, 13.046], [2.368, 6.352, 15.176], [2.9, 2.355, 18.213], [4.125, 3.559, 22.085], [7.799, 9.548, 12.312], [9.435, 2.319, 15.904], [8.378, 4.252, 18.165], [1.914, 8.143, 18.726]]}, "notes_on_the_results": {"known_limit": "Where our DFT code holds a lanthanide's 4f shell in the core, it uses pslibrary's PAW files with an added f projector. That projector was set by agreement with VASP, so a repeat in VASP isn't wholly independent. "}, "run_times": ["melt and quench of 2 cells with the learned potential PET-MAD, 64 runs (180 atoms): 2,581 to 5,042 s each on 4 vCPUs (AMD EPYC, Intel Xeon).", "r²SCAN relaxation in our DFT code, 128 runs (180 atoms): 157 to 736 s each on 16 vCPUs (AMD EPYC, Intel Xeon).", "HSE06 single point in our DFT code, 4 runs (180 atoms): 952 to 1,019 s each on 16 vCPUs (AMD EPYC)."]}